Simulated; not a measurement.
{"formula": "TaRh2", "space_group": "C2/m", "property": "plasma frequency and Fermi velocity", "method": {"name": "r²SCAN", "program": "The DFT code and BoltzTraP2 26.3.1", "known_error": "In our tests on 28 metals, its plasma frequencies missed the measured ones by 13% in the median and were mostly too high, most of all in the magnets Fe and FeSn, at 1.7 and 2.6 times the measured."}, "notes": ["BoltzTraP2 interpolated the bands from 1690 irreducible k-points. The sums over the Fermi surface are at 300 K, without spin–orbit coupling. The plasma frequency is Drude's, unscreened. All electrons are taken to have one mean free path λ, which isn't calculated. Correlations that make electrons heavier are left out."], "caution": "The crystal's structure or ground state is in some doubt; see the notes after the results.", "structure": {"cell": {"a": 8.639, "b": 3.939, "c": 5.462, "beta": 104.47}, "sites": [["Ta", "4i", 0.3526, 0, 0.1984], ["Rh", "2a", 0, 0, 0], ["Rh", "2c", 0, 0, 0.5], ["Rh", "4i", 0.3261, 0, 0.6902]], "relaxed_in": "r²SCAN", "starting_structure": "a calculated one from the Alexandria database"}, "values": {"plasma_frequency_eV": 3.99, "rms_fermi_velocity_1e5_m_per_s": 3.79, "resistivity_times_mean_free_path_1e-16_ohm_m2": 12.9, "lowest_plasma_frequency_eV": 3.27, "highest_plasma_frequency_eV": 4.54, "resistivity_times_mean_free_path_along_best_axis_1e-16_ohm_m2": 10.2, "resistivity_times_mean_free_path_along_worst_axis_1e-16_ohm_m2": 18.3}, "ground_state": {"method": "r²SCAN", "program": "dft", "energy_above_hull_meV_per_atom": 29, "magnetic_order": "none"}, "notes_on_the_results": {"notes": ["The plasma frequency is 4.54 eV at 2° from c, 4.06 along b and 3.27 at 2° from the normal to the bc plane, with a root mean square of 3.99. On their own k-mesh, these sums have 0.64 states per eV and atom at the Fermi level.", "The resistivity times λ is 10.2 × 10⁻¹⁶ Ω m² at 2° from c, 12.4 along b and 18.3 at 2° from the normal to the bc plane, with a harmonic mean of 12.9.", "The remaining notes are on the crystal's structure and ground state.", "The crystal lies 29 meV per atom above another structure of this formula, one from our own calculations in space group I4_1/amd.", "Another structure of this formula, one from the Materials Project in space group Pnma, lies 14 meV per atom below the crystal."]}, "run_times": {"this_property": ["r²SCAN single point with band energies (6 atoms, 480 k-points, bands at 262 k-points): 20 s on 4 vCPUs (Intel Xeon).", "r²SCAN single point with band energies, 5 runs (6 atoms, 480 k-points): from 5 s (bands at 614 k-points) to 17 s (bands at 845 k-points) on 16 vCPUs, summing to 48 s.", "BoltzTraP2, band interpolation and Boltzmann transport, 3 runs (6 atoms, 5 bands): from 3 s (614 irreducible k-points) to 11 s (1,690 irreducible k-points) on 4 vCPUs (AMD EPYC), summing to 18 s.", "Together these used 15 vCPU-minutes."]}}